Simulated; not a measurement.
{"formula": "La2AgSn2", "space_group": "P4/mbm", "property": "plasma frequency and Fermi velocity", "method": {"name": "r²SCAN", "program": "The DFT code and BoltzTraP2 26.3.1", "known_error": "In our tests on 28 metals, its plasma frequencies missed the measured ones by 13% in the median and were mostly too high, most of all in the magnets Fe and FeSn, at 1.7 and 2.6 times the measured."}, "notes": ["BoltzTraP2 interpolated the bands from 195 irreducible k-points. The sums over the Fermi surface are at 300 K, without spin–orbit coupling. The plasma frequency is Drude's, unscreened. All electrons are taken to have one mean free path λ, which isn't calculated. Correlations that make electrons heavier are left out."], "structure": {"cell": {"a": 7.769, "c": 4.839}, "sites": [["La", "4g", 0.1727, 0.6727, 0], ["Ag", "2b", 0, 0, 0.5], ["Sn", "4h", 0.3672, 0.8672, 0.5]], "relaxed_in": "r²SCAN", "starting_structure": "a calculated one from the Alexandria database"}, "values": {"plasma_frequency_eV": 3.12, "rms_fermi_velocity_1e5_m_per_s": 4.28, "resistivity_times_mean_free_path_1e-16_ohm_m2": 23.1, "lowest_plasma_frequency_eV": 2.71, "highest_plasma_frequency_eV": 3.3, "resistivity_times_mean_free_path_along_best_axis_1e-16_ohm_m2": 21.8, "resistivity_times_mean_free_path_along_worst_axis_1e-16_ohm_m2": 26.4}, "ground_state": {"method": "r²SCAN", "program": "dft", "energy_above_hull_meV_per_atom": 123, "magnetic_order": "none"}, "notes_on_the_results": {"notes": ["The plasma frequency is 3.30 eV in the ab plane and 2.71 along c, with a root mean square of 3.12. On their own k-mesh, these sums have 0.59 states per eV and atom at the Fermi level.", "The resistivity times λ is 21.8 × 10⁻¹⁶ Ω m² in the ab plane and 26.4 along c, with a harmonic mean of 23.1."]}, "run_times": {"this_property": ["r²SCAN single point with band energies (10 atoms, 144 k-points, bands at 36 k-points): 34 s on 4 vCPUs (Intel Xeon).", "r²SCAN single point with band energies, 4 runs (10 atoms, 144 k-points): from 16 s (bands at 80 k-points) to 52 s (bands at 320 k-points) on 16 vCPUs (Intel Xeon), summing to 2.0 min.", "BoltzTraP2, band interpolation and Boltzmann transport, 3 runs (10 atoms, 6 bands): from 2 s (36 irreducible k-points) to 3 s (195 irreducible k-points) on 4 vCPUs (Intel Xeon), summing to 7 s.", "Together these used 35 vCPU-minutes."]}}